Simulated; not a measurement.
{"formula": "ScGaGe2", "space_group": "I4/mmm", "property": "electric field gradients and quadrupole couplings", "method": {"name": "r²SCAN", "program": "dft", "known_error": "In our tests on 74 crystals, 83 quadrupole couplings of various elements lay typically 10% from the measured ones, and within 25% four times in five, though small ones can be far off."}, "notes": ["The gradients are for atoms at rest. Vzz is the tensor's principal value of largest size. A coupling is the size of eQVzz/h, for the isotope's tabulated quadrupole moment Q (Stone, IAEA, INDC(NDS)-0833, 2021)."], "caution": "Some of these results are doubtful; see the notes after them.", "structure": {"cell": {"a": 4.026, "c": 8.71}, "sites": [["Sc", "2a", 0, 0, 0], ["Ga", "2b", 0, 0, 0.5], ["Ge", "4d", 0, 0.5, 0.25]], "relaxed_in": "r²SCAN", "starting_structure": "a calculated one from the Alexandria database"}, "values": {"sites": {"Sc": {"Vzz_1e21_V_per_m2": -0.96, "asymmetry": 0.0, "isotope": "45Sc", "quadrupole_coupling_size_MHz": 5.13, "highest_NQR_line_MHz": 1.1}, "Ga": {"Vzz_1e21_V_per_m2": 8.12, "asymmetry": 0.0, "Vzz_axis": "along c", "isotope": "69Ga", "quadrupole_coupling_size_MHz": 33.6, "highest_NQR_line_MHz": 16.8}, "Ge": {"Vzz_1e21_V_per_m2": -7.03, "asymmetry": 0.0, "isotope": "73Ge", "quadrupole_coupling_size_MHz": 33.3, "highest_NQR_line_MHz": 5.55}}}, "ground_state": {"method": "r²SCAN", "program": "dft", "energy_above_hull_meV_per_atom": 147, "magnetic_order": "none"}, "notes_on_the_results": {"notes": ["By Löwdin's projections, Ga's p orbital along the axis of Vzz holds 0.50 electrons, and the two across it 0.71 each on average. These counts move charge from anions to cations, so they compare only between sites with like neighbours, and to about 0.03 electron. In our tests such counts followed large changes of a gradient, but not always those of about 10%.", "At Sc and Ge, a coarser mesh of k-points may change the gradient by up to a quarter, or by 0.04 × 10²¹ V/m² where it is small."]}, "run_times": {"this_property": ["r²SCAN single point with electric field gradients (4 atoms, 16,000 k-points): 12 s on 16 vCPUs (AMD EPYC).", "r²SCAN single point with electric field gradients (4 atoms, 6,400 k-points): 16 s on 4 vCPUs (AMD EPYC).", "r²SCAN single point (4 atoms, 3,200 k-points): 22 s on 4 vCPUs (Intel Xeon).", "Together these used 5.7 vCPU-minutes."]}}